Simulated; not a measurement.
{"formula": "TiNbSn", "space_group": "I4/mmm", "property": "magnetic ground state among collinear orders", "method": {"name": "r²SCAN", "program": "dft", "known_error": "On metals with no moment on V to Ni or in an f shell in our tests, it told rightly whether a magnet has a net moment or is an antiferromagnet in 4 of 7, gave moments to 7 of 18 that have no magnetic order, and made weak magnets' moments several times too large. Its competing phases and elements may have used any of our builds. Put on one zero, their energies agreed within 0.13 meV per atom in nine of ten, but about one magnetic run in fifty ended in another state."}, "notes": ["The values leave out spin–orbit coupling."], "caution": "Some of these results are doubtful; see the notes after them.", "values": {"magnetic_order": "none", "kind_of_order_is_decided_in_this_method": true, "net_moment_μB_per_formula_unit": 0.0}, "structure": {"cell": {"a": 3.977, "c": 14.806}, "sites": [["Ti", "4e", 0, 0, 0.1629], ["Nb", "4c", 0, 0.5, 0], ["Sn", "4e", 0, 0, 0.3525]], "relaxed_in": "r²SCAN", "starting_structure": "a guess, made by putting other elements into a known structure and scaling its cell"}, "ground_state": {"method": "r²SCAN", "program": "dft", "energy_above_hull_meV_per_atom": 40}, "notes_on_the_results": {"notes": ["Another structure of this formula, one from OQMD in space group Cmcm, lies 28 meV per atom below the crystal.", "No lower state came from starting with parallel or opposed spins."]}}